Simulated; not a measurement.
{"formula": "Ni3PtGe2", "space_group": "P4mm", "property": "band gap", "method": {"name": "HSE06, without phonons or spin–orbit coupling", "program": "dft", "known_error": "In our tests HSE06 closed several narrow gaps, of up to 0.3 eV, and an optical one of 0.75 eV. A zero can also be false where the real crystal has a lower symmetry."}, "structure": {"cell": {"a": 3.574, "c": 6.076}, "sites": [["Ni", "1a", 0, 0, 0], ["Ni", "2c", 0.5, 0, 0.3491], ["Pt", "1b", 0.5, 0.5, 0.7093], ["Ge", "1a", 0, 0, 0.6118], ["Ge", "1b", 0.5, 0.5, 0.1025]], "relaxed_in": "r²SCAN", "starting_structure": "a calculated one from the Open Quantum Materials Database"}, "values": {"band_gap_eV": 0.0, "band_gap_with_spin_orbit_eV": null}, "ground_state": {"method": "r²SCAN", "program": "dft", "energy_above_hull_meV_per_atom": 23, "band_gap_eV": 0.0, "band_gap_with_spin_orbit_eV": 0.0, "magnetic_order": "none"}, "notes_on_the_results": {"notes": ["HSE06 with spin–orbit coupling wasn't run, since so plain a metal would have no gap with it either."]}, "run_times": {"this_property": ["HSE06 single point with band energies (6 atoms, 216 k-points, bands at 7 k-points): 21 s on 16 vCPUs (AMD EPYC)."]}}